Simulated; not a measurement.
{"formula": "CaSiO3", "space_group": "Imma", "property": "electric field gradients and quadrupole couplings", "method": {"name": "r²SCAN", "program": "dft", "known_error": "In our tests on 74 crystals, 83 quadrupole couplings of various elements lay typically 10% from the measured ones, and within 25% four times in five, though small ones can be far off."}, "notes": ["The gradients are for atoms at rest. Vzz is the tensor's principal value of largest size. A coupling is the size of eQVzz/h, for the isotope's tabulated quadrupole moment Q (Stone, IAEA, INDC(NDS)-0833, 2021). A site's number counts its element's sites in the structure's order.", "The remaining notes are on the crystal's structure and ground state.", "The gap in r²SCAN is typically 20 to 30% too narrow, by our tests."], "caution": "The crystal's structure or ground state is in some doubt; see the notes after the results.", "structure": {"cell": {"a": 5.05, "b": 7.124, "c": 5.062}, "sites": [["Ca", "4e", 0, 0.25, 0.5005], ["Si", "4a", 0, 0, 0], ["O", "4e", 0, 0.25, 0.0295], ["O", "8g", 0.25, 0.515, 0.25]], "relaxed_in": "r²SCAN", "starting_structure": "a guess, made by putting other elements into a known structure and scaling its cell"}, "values": {"sites": {"Ca": {"Vzz_1e21_V_per_m2": -0.5, "asymmetry": 0.4, "isotope": "43Ca", "quadrupole_coupling_size_MHz": 0.489, "highest_NQR_line_MHz": 0.103}, "Si": {"Vzz_1e21_V_per_m2": -0.125, "asymmetry": 0.39}, "O1": {"Vzz_1e21_V_per_m2": 10.0, "asymmetry": 0.02, "Vzz_axis": "along b (towards a neighbouring Si)", "isotope": "17O", "quadrupole_coupling_size_MHz": 6.19, "highest_NQR_line_MHz": 1.86}, "O2": {"Vzz_1e21_V_per_m2": 9.99, "asymmetry": 0.0, "Vzz_axis": "towards a neighbouring Si", "isotope": "17O", "quadrupole_coupling_size_MHz": 6.18, "highest_NQR_line_MHz": 1.85}}}, "ground_state": {"method": "r²SCAN", "program": "dft", "energy_above_hull_meV_per_atom": 194, "magnetic_order": "none"}, "notes_on_the_results": {"notes": ["By Löwdin's projections, O1's p orbital along the axis of Vzz holds 1.56 electrons, and the two across it 1.79 each on average; O2's p orbital along the axis of Vzz holds 1.56 electrons, and the two across it 1.79 each on average. These counts move charge from anions to cations, so they compare only between sites with like neighbours, and to about 0.03 electron. In our tests such counts followed large changes of a gradient, but not always those of about 10%.", "The remaining notes are on the crystal's structure and ground state.", "The crystal's relaxation began in space group Pnma with 20 atoms in the primitive cell, and ended within 0.03 Å of the higher symmetry of space group Imma.", "The crystal lies 194 meV per atom above another structure of this formula, a measured one (COD 9005777) in space group P-1."]}, "run_times": {"this_property": ["r²SCAN single point with electric field gradients (10 atoms, 432 k-points): 7 s on 4 vCPUs (AMD EPYC).", "r²SCAN single point (10 atoms, 432 k-points): 9 s on 4 vCPUs (AMD EPYC).", "Together these used 64 vCPU-seconds."]}}